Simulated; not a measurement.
{"formula": "C8H16Ba2O14", "space_group": "P-1", "property": "band gap", "method": {"name": "HSE06, without phonons or spin–orbit coupling, but for the values that name the coupling", "program": "dft"}, "notes": ["Coordinates of k are in the reciprocal axes of the conventional cell."], "structure": {"cell": {"a": 6.256, "b": 7.873, "c": 8.888, "alpha": 104.29, "beta": 103.46, "gamma": 106.18}, "sites": [["Ba", "2i", 0.1492, 0.2654, 0.4223], ["H", "2i", 0.1867, 0.7239, 0.9758], ["H", "2i", 0.1842, 0.145, 0.8334], ["H", "2i", 0.2215, 0.3791, 0.0557], ["H", "2i", 0.2353, 0.0638, 0.9746], ["H", "2i", 0.2734, 0.8965, 0.4221], ["H", "2i", 0.3704, 0.0398, 0.6004], ["H", "2i", 0.3884, 0.0173, 0.2026], ["H", "2i", 0.4497, 0.7764, 0.7615], ["C", "2i", 0.1107, 0.5715, 0.9376], ["C", "2i", 0.1605, 0.4967, 0.081], ["C", "2i", 0.1678, 0.4879, 0.7864], ["C", "2i", 0.3185, 0.6394, 0.2459], ["O", "2i", 0.1648, 0.027, 0.856], ["O", "2i", 0.1736, 0.5782, 0.6853], ["O", "2i", 0.1979, 0.334, 0.7606], ["O", "2i", 0.2232, 0.9589, 0.51], ["O", "2i", 0.3718, 0.8117, 0.2611], ["O", "2i", 0.3857, 0.1403, 0.2016], ["O", "2i", 0.3797, 0.5809, 0.3624]], "relaxed_in": "r²SCAN+rVV10", "starting_structure": "a measured one from the Crystallography Open Database"}, "values": {"band_gap_eV": 6.33, "gap_type": "direct", "valence_top_at": "zone-boundary point k = (−0.5, 0.5, 0.5)", "conduction_bottom_at": "zone-boundary point k = (−0.5, 0.5, 0.5)", "least_direct_gap_eV": 6.33, "band_gap_with_spin_orbit_eV": 6.33}, "ground_state": {"method": "r²SCAN+rVV10", "program": "dft", "energy_above_hull_meV_per_atom": 88, "band_gap_eV": 4.98, "magnetic_order": "none"}, "notes_on_the_results": {"notes": ["Spin–orbit coupling doesn't change the gap in r²SCAN on this structure, and so is taken not to change HSE06's."], "on_the_method": {"known_error": "In our tests on 19 crystals other than halides to which it gave over 6 eV, HSE06 missed the measured gap, mostly an edge of absorption, by 0.65 eV on average, and was usually too narrow."}}, "run_times": {"this_property": ["HSE06 single point with band energies (40 atoms, 18 k-points, bands at 6 k-points): 28 s on 16 vCPUs (AMD EPYC).", "r²SCAN single point, 2 runs (40 atoms): 8 s (36 k-points) and 13 s (120 k-points) on 16 vCPUs (AMD EPYC).", "r²SCAN single point with band energies, 3 runs (40 atoms, 36 k-points): from 8 s (bands at 15 k-points) to 14 s (bands at 46 k-points) on 16 vCPUs (AMD EPYC), summing to 35 s.", "r²SCAN+SOC single point with band energies (40 atoms, 36 k-points, with a search for the band edges over many further k-points): 29 s on 16 vCPUs (AMD EPYC).", "Together these used 30 vCPU-minutes.", "Of these, the runs added for a study of the band edges with spin–orbit coupling (methods run: r²SCAN, r²SCAN+SOC) used 23 vCPU-minutes.", "A calculation may also rest on runs that weren't added for it."]}}